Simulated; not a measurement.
{"formula": "ScFe2GaC", "space_group": "Cmcm", "property": "magnetic moments under pressure", "method": {"name": "r²SCAN, from cells of slightly less and more volume with the shape and atoms relaxed, at 0 K", "program": "dft", "known_error": "In our tests of r²SCAN on three strongly magnetic metals, the net moment's fall with pressure was within 12% of the measured one in two of them, but three times too small in YFe₂, and in 29 crystals whose d ln m/d ln V was 1 or more, another meta-GGA found no magnetic order in half, and typically differed by a factor of two in the rest."}, "notes": ["The remaining notes are on the crystal's structure and ground state.", "r²SCAN puts the magnetic metals Cr, Fe and Co too low in energy beside many of their compounds, so one that has been made can seem unstable, most of all where that element is among its competing phases.", "r²SCAN can give a metal moments that are too large, or that the real one lacks, and can choose the wrong order."], "structure": {"cell": {"a": 3.35, "b": 10.898, "c": 7.2}, "sites": [["Sc", "4c", 0, 0.4712, 0.25], ["Fe", "8f", 0, 0.1612, 0.0496], ["Ga", "4c", 0, 0.7445, 0.25], ["C", "4a", 0, 0, 0]], "relaxed_in": "r²SCAN", "starting_structure": "a calculated one from the Alexandria database"}, "values": {"log_moment_slope_with_log_volume": 1.42, "hydrostatic_bulk_modulus_GPa": 134}, "ground_state": {"method": "r²SCAN", "program": "dft", "energy_above_hull_meV_per_atom": 103, "magnetic_order": "antiferromagnetic"}, "notes_on_the_results": {"notes": ["With 2% less and more volume (steps of 0.02 in ln V), and the shape and atoms relaxed, in the same magnetic order, the pressure changes by +2.79 and −2.55 GPa, which is a bulk modulus of 134 GPa. Each 1% of volume changes a by 0.36%, b by 0.40% and c by 0.23%.", "The integral of the spin density's size, which is 1.01 μB per atom, changes by −2.88% when squeezed and by +2.81% when stretched, so d ln m/d ln V is 1.42."]}, "run_times": {"this_property": ["r²SCAN relaxation in a fixed cell, 6 runs (20 atoms, 330 k-points, spin-polarised): from 41 s (2 steps) to 78 s (4 steps) on 16 vCPUs (Intel Xeon), summing to 6.0 min."]}}